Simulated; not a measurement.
{"formula": "LiGd2RuO6", "space_group": "P2_1/c", "property": "band gap", "method": {"name": "HSE06, without phonons or spin–orbit coupling", "program": "dft", "known_error": "In our one test on a magnet of a 4d or 5d metal HSE06's gap was about 2 eV wider than the measured one, and in 44 magnetic insulators of 3d metals it missed by 0.7 eV on average."}, "notes": ["Whether the gap is direct is judged in the zone of the magnetic cell, which is twice as large as the crystal's primitive cell and folds its bands.", "Excitations within a partly filled d shell can absorb light far below this gap.", "HSE06 with spin–orbit coupling isn't set up here for magnets.", "The remaining notes are on the crystal's structure and ground state.", "r²SCAN can choose the wrong magnetic order, or give one to a crystal that really has none."], "caution": "The crystal's structure or ground state is in some doubt; see the notes after the results.", "structure": {"cell": {"a": 5.321, "b": 5.72, "c": 9.21, "beta": 124.69}, "sites": [["Li", "2a", 0, 0, 0], ["Gd", "4e", 0.2296, 0.0769, 0.7488], ["Ru", "2d", 0.5, 0, 0.5], ["O", "4e", 0.1478, 0.1812, 0.4488], ["O", "4e", 0.2668, 0.7083, 0.442], ["O", "4e", 0.3646, 0.0365, 0.2555]], "relaxed_in": "r²SCAN", "starting_structure": "a calculated one from the Materials Project"}, "values": {"band_gap_eV": 2.57, "gap_type": "indirect", "least_direct_gap_eV": 2.66, "band_gap_with_spin_orbit_eV": null}, "ground_state": {"method": "r²SCAN", "program": "dft", "energy_above_hull_meV_per_atom": 0, "band_gap_eV": 1.3, "magnetic_order": "antiferromagnetic"}, "notes_on_the_results": {"notes": ["The remaining notes are on the crystal's structure and ground state.", "The ground state leaves out spin–orbit coupling, which is strong on Ru, and can change or remove the moments, and with them the order and any gap."]}, "run_times": {"this_property": ["HSE06 single point with band energies (40 atoms, 18 k-points, bands at 8 k-points, spin-polarised): 63 s on 32 vCPUs (Intel Xeon)."]}}